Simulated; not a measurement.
{"formula": "Ti3AlC2", "space_group": "P6_3/mmc", "property": "relaxed structure and ground state", "method": {"name": "r²SCAN+D4", "program": "dft", "in_general": "The crystal is relaxed with density functional theory in a plane-wave PAW code, using r²SCAN+D4, with spin. That is r²SCAN, a meta-GGA functional, with the D4 correction for dispersion forces. DFT starts from a learned potential's guess (PET-MAD or PET-OMat) where that lies near the starting structure, and from the starting structure too where the guess goes far. A few collinear magnetic orders are tried wherever a moment survives, and the relaxation keeps the starting symmetry unless such an order lowers it. All this is at 0 K, for perfectly ordered crystals, without zero-point energy, spin–orbit coupling or a Hubbard U. D4 adds an attraction between pairs of atoms, whose strength goes by their elements, their numbers of neighbours and their estimated charges, and a term for triples. For many elements the pairs' strength can change abruptly with the number of neighbours, which put steps of up to 40 meV per atom in the energies of their measured crystals as we scaled the cells. Such steps turned up with Be, Na, Mg, K, Ca, Cr, Mn, Fe, Co, Ni, Rb, Sr, Tc, Ru, Pd, In, Sn, Cs, Ba, Eu, Re, Os, Tl and Pb, though seldom with some of them. Smaller ones, of up to about 7 meV per atom, also turned up with some of the other elements, most often Mo and W."}, "structure": {"cell": {"a": 3.062, "c": 18.582}, "sites": [["Ti", "2a", 0, 0, 0], ["Ti", "4f", "1/3", "2/3", 0.1273], ["Al", "2b", 0, 0, 0.25], ["C", "4f", "1/3", "2/3", 0.5695]], "relaxed_in": "r²SCAN+D4", "starting_structure": "a calculated one from the Materials Project", "before_relaxation": {"space_group": "P6_3/mmc", "cell": {"a": 3.072, "c": 18.624}, "sites": [["Ti", "2a", 0, 0, 0], ["Ti", "4f", "1/3", "2/3", 0.1274], ["Al", "2b", 0, 0, 0.25], ["C", "4f", "1/3", "2/3", 0.5695]]}}, "values": {"volume_Å3_per_atom": 12.58, "density_g_per_cm3": 4.28, "formation_energy_eV_per_atom": -0.9, "band_gap_eV": 0.0, "magnetic_order": "none"}, "notes_on_the_results": {"notes": ["Relaxed Ti₃AlC₂: space group P6_3/mmc, 12 atoms in the primitive cell, 12.58 Å³ per atom, 4.28 g/cm³", "Neighbours: Ti1 has 6 C at 2.19 Å and 12 Ti (6 at 2.95 and 6 at 3.06 Å) [TiC₆ octahedron]. Ti2 has 3 C at 2.07 Å, 3 Al at 2.89 Å and 9 Ti (3 at 2.95 and 6 at 3.06 Å). Al has 6 Ti at 2.89 Å and 6 Al at 3.06 Å [anticuboctahedron]. C has 6 Ti (3 at 2.07 and 3 at 2.19 Å) [CTi₆ octahedron, angles 88 to 95°].", "Formation energy: −0.900 eV per atom, from ω-Ti (space group P6/mmm; r²SCAN+D4 puts this form 18 meV per atom lower than hcp Ti), fcc Al (space group Fm-3m) and graphite (space group P6_3/mmc).", "Magnetism: no moments. No lower state came from starting with parallel spins.", "Band gap (r²SCAN+D4): none, so it is a metal. Its electrons could fill whole bands, but these overlap the next by at least 1.91 eV. The density of states at the Fermi level, averaged over about 0.1 eV, is 0.28 per eV per atom."]}, "run_times": {"this_calculation": ["r²SCAN+D4 single point, 5 runs (12 atoms): from 16 s (288 k-points, spin-polarised, light settings) to 25 s (128 k-points, spin-polarised) on 4 vCPUs (Intel Xeon), summing to 97 s.", "r²SCAN+D4 relaxation (12 atoms, 288 k-points, 8 steps): 6 s on 16 vCPUs (AMD EPYC).", "r²SCAN+D4 single point with band energies (12 atoms, 507 k-points, bands at 153 k-points): 7 s on 16 vCPUs (Intel Xeon).", "Together these used 9.9 vCPU-minutes."]}}